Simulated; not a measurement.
{"formula": "BaYInBr6", "space_group": "P-31c", "property": "relaxed structure and formation energy", "method": {"name": "r²SCAN+rVV10", "program": "dft"}, "notes": ["A learned potential took the relaxation's first steps, and DFT finished it. No distortion of lower symmetry was looked for, except any that an order of spins or orbitals brings, so the crystal may be unstable against one.", "The hull is built from a list of measured and predicted phases of these elements, in the same method. Most of those were relaxed by a learned potential and then loosely by DFT, which in a few left the potential's cell as it was.", "In our tests the cohesive energies of 22 transition metals missed by 0.4 eV per atom on average, and a compound carries its elements' errors in proportion.", "Through its 6 Br, Ba shares edges with 3 Y, and corners with 6 In. Through its 6 Br, Y shares edges with 3 Ba, and corners with 6 In. Through its 6 Br, In shares corners with 6 Ba and 6 Y.", "The formation energy is relative to bcc Ba, hcp Y (ferromagnetic in r²SCAN+rVV10, unlike the real metal; the moments lower that metal by about 40 meV per Y atom), fcc In and solid Br₂.", "Our list of phases has no other structure of this formula, so none was compared.", "The gap of a halide in r²SCAN+rVV10 is typically 25 to 35% too narrow, by our tests."], "values": {"formation_energy_eV_per_atom": -1.898, "energy_above_hull_meV_per_atom": 73, "cohesive_energy_eV_per_atom": 3.91, "band_gap_eV": 3.22, "gap_is_direct": false, "least_direct_gap_eV": 3.37, "density_g_per_cm3": 3.96, "volume_Å3_per_atom": 38.26, "magnetic_order": "none", "dimensions_of_bonding": 3, "is_polar": false, "nearest_neighbours_Å": {"Y–Br": 2.8, "Ba–Br": 3.21, "In–Br": 3.26}, "neighbours": {"Ba": "6 Br at 3.21 Å [BaBr₆ octahedron, angles 75 to 97°]", "Y": "6 Br at 2.80 Å [YBr₆ octahedron]", "In": "6 Br at 3.26 Å [InBr₆ octahedron, angles 82 to 98°]", "Br": "1 Y at 2.80 Å, 1 Ba at 3.21 Å and 1 In at 3.26 Å"}, "lowest_mixture_of_other_formulas": [{"formula": "YIn2Br5", "space_group": "Pnma", "share_of_atoms": 0.444, "formation_energy_eV_per_atom": -1.453, "structure_is_from": "Alexandria"}, {"formula": "BaBr2", "space_group": "Pnma", "share_of_atoms": 0.333, "formation_energy_eV_per_atom": -2.556, "structure_is_from": "the Materials Project"}, {"formula": "YBr3", "space_group": "C2/m", "share_of_atoms": 0.222, "formation_energy_eV_per_atom": -2.13, "structure_is_from": "the Materials Project"}], "energy_above_that_mixture_meV_per_atom": 73}, "structure": {"cell": {"a": 7.892, "c": 12.768}, "sites": [["Ba", "2c", "1/3", "2/3", 0.25], ["Y", "2d", "2/3", "1/3", 0.25], ["In", "2b", 0, 0, 0], ["Br", "12i", 0.04, 0.3793, 0.6244]], "relaxed_in": "r²SCAN+rVV10", "before_relaxation": {"source": "a calculated one from the Alexandria database", "space_group": "P-31c", "cell": {"a": 7.961, "c": 13.645}, "sites": [["Ba", "2c", "1/3", "2/3", 0.25], ["Y", "2d", "2/3", "1/3", 0.25], ["In", "2b", 0, 0, 0], ["Br", "12i", 0.0406, 0.3796, 0.6307]]}}, "notes_on_the_results": {"notes": ["No moments survive from a start with parallel spins.", "The band gap is indirect, from Γ to M. The least direct gap lies at Γ."], "on_the_method": {"known_error": "On compounds with a large volume per atom in our tests, it missed measured formation enthalpies by 0.06 eV per atom and volumes by 1.7% on average. Its competing phases and elements may have used any of our builds. Put on one zero, their energies agreed within 0.13 meV per atom in nine of ten, but about one magnetic run in fifty ended in another state."}}, "run_times": {"relaxation_and_ground_state": ["The learned potential PET-MAD, first guess at the structure, which DFT may not use (18 atoms): 22 s on 4 vCPUs (Intel Xeon).", "r²SCAN+rVV10 single point (18 atoms, 18 k-points, spin-polarised): 43 s on 4 vCPUs (Intel Xeon).", "r²SCAN+rVV10 relaxation, 2 runs (18 atoms): 9 s (75 k-points, 2 steps) and 17 s (18 k-points, 6 steps) on 16 vCPUs (Intel Xeon).", "r²SCAN+rVV10 single point with band energies, 2 runs (18 atoms, 18 k-points): 16 s (bands at 19 k-points) and 19 s (bands at 33 k-points) on 16 vCPUs (Intel Xeon).", "Together these used 21 vCPU-minutes."]}}